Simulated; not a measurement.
{"formula": "Cd2SnSiAs4", "space_group": "I-42m", "property": "dielectric response", "method": {"name": "r²SCAN perturbation theory for the field, and r²SCAN+rVV10 finite displacements for the vibrations, at 0 K", "program": "dft", "known_error": "In our tests against measurements, in r²SCAN, electronic permittivities were typically 5% off (81 crystals)."}, "notes": ["HSE06, or a U, can also open a gap in a crystal that is really a metal, and an insulator's response then doesn't apply to it."], "caution": "The crystal's structure or ground state is in some doubt; see the notes after the results.", "values": {"static_permittivity": null, "electronic_permittivity": null, "ionic_permittivity": null, "refractive_index": null, "principal_refractive_indices": null, "birefringence": null, "reflectance_below_the_gap": null, "electronic_polarisability_Å3_per_formula_unit": null, "static_permittivity_tensor": null, "electronic_permittivity_tensor": null, "born_charges_e": null, "infrared_active_frequencies_cm-1": null, "permittivity_that_each_adds": null, "other_optical_frequencies_cm-1": null, "highest_polar_longitudinal_frequency_cm-1": null}, "structure": {"cell": {"a": 5.803, "c": 12.229}, "sites": [["Cd", "4d", 0, 0.5, 0.25], ["Sn", "2a", 0, 0, 0], ["Si", "2b", 0, 0, 0.5], ["As", "8i", 0.2289, 0.2289, 0.3814]], "relaxed_in": "r²SCAN+rVV10", "starting_structure": "a calculated one from the Alexandria database"}, "ground_state": {"method": "r²SCAN+rVV10", "program": "dft", "energy_above_hull_meV_per_atom": 48, "magnetic_order": "none"}, "notes_on_the_results": {"notes": ["No permittivity is given. In r²SCAN+rVV10 the crystal has no gap, so it screens a steady field completely.", "The crystal has no gap in r²SCAN+rVV10, and a separate run found one of 0.15 eV in HSE06. Band gap in HSE06, with spin–orbit coupling: none, or under 0.05 eV, against 0.15 eV without it.", "The remaining notes are on the crystal's structure and ground state.", "Another structure of this formula, one from OQMD in space group I-4, lies 46 meV per atom below the crystal.", "The ground state's bands, in r²SCAN+rVV10, touch or overlap only slightly, and that functional can close a real gap."]}}